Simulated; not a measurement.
{"formula": "SrAg3Al2", "space_group": "Cmcm", "property": "electric field gradients and quadrupole couplings", "method": {"name": "r²SCAN", "program": "dft", "known_error": "In our tests on 74 crystals, 83 quadrupole couplings of various elements lay typically 10% from the measured ones, and within 25% four times in five, though small ones can be far off."}, "notes": ["The gradients are for atoms at rest. Vzz is the tensor's principal value of largest size. A coupling is the size of eQVzz/h, for the isotope's tabulated quadrupole moment Q (Stone, IAEA, INDC(NDS)-0833, 2021). A site's number counts its element's sites in the structure's order."], "caution": "Some of these results are doubtful; see the notes after them.", "structure": {"cell": {"a": 10.664, "b": 8.827, "c": 5.462}, "sites": [["Sr", "4c", 0, 0.1828, 0.25], ["Ag", "4c", 0, 0.5586, 0.25], ["Ag", "8g", 0.1954, 0.7722, 0.25], ["Al", "8e", 0.2862, 0, 0]], "relaxed_in": "r²SCAN", "starting_structure": "a calculated one from the Open Quantum Materials Database"}, "values": {"sites": {"Sr": {"Vzz_1e21_V_per_m2": -2.92, "asymmetry": 0.77, "isotope": "87Sr", "quadrupole_coupling_size_MHz": 21.6, "highest_NQR_line_MHz": 3.42}, "Ag1": {"Vzz_1e21_V_per_m2": 7.8, "asymmetry": 0.47}, "Ag2": {"Vzz_1e21_V_per_m2": 9.48, "asymmetry": 0.55}, "Al": {"Vzz_1e21_V_per_m2": -0.87, "asymmetry": 0.4, "Vzz_axis": "at 28° to its shortest bond (to Ag)", "isotope": "27Al", "quadrupole_coupling_size_MHz": 3.1, "highest_NQR_line_MHz": 0.902}}}, "ground_state": {"method": "r²SCAN", "program": "dft", "energy_above_hull_meV_per_atom": 1, "magnetic_order": "none"}, "notes_on_the_results": {"notes": ["By Löwdin's projections, Al's p orbital along the axis of Vzz holds 0.97 electrons, and the two across it 0.88 each on average. These counts move charge from anions to cations, so they compare only between sites with like neighbours, and to about 0.03 electron. In our tests an imbalance of under 0.2 electron followed the gradient poorly.", "At Sr, Ag1 and Ag2, a coarser mesh of k-points may change the gradient by up to a quarter, or by 0.04 × 10²¹ V/m² where it is small."]}, "run_times": {"this_property": ["r²SCAN single point with electric field gradients, 2 runs (12 atoms): 10 s (360 k-points) and 18 s (720 k-points) on 16 vCPUs (AMD EPYC).", "r²SCAN single point (12 atoms, 360 k-points): 12 s on 16 vCPUs (AMD EPYC).", "Together these used 11 vCPU-minutes."]}}